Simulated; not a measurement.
{"formula": "Sr3Ag2Sn", "space_group": "Cmmm", "property": "Bader charges", "method": {"name": "r²SCAN, with Bader's analysis of the density", "program": "our DFT code", "known_error": "In our tests on over 100 crystals, our DFT code's and VASP's mean charges of an element differed by 0.01 e in the median, and by about 0.3 e at most, in perchlorates, where our DFT code's match a calculation with all the electrons."}, "notes": ["A Bader charge is not an oxidation state: in a salt it's usually smaller, and in an alloy it also counts how the atoms share the space.", "Our own script averages the atoms' charges, and gives any maximum of the density on a bond between two like atoms of a non-metal or metalloid to those atoms.", "Electrons between the atoms, as in an electride, count as an atom's unless the density has a maximum there.", "The values leave out spin–orbit coupling."], "values": {"mean_charges_e": {"Sr": 1.31, "Ag": -1.16, "Sn": -1.63}, "mean_basin_volumes_Å3": {"Sr": 21.3, "Ag": 37.7, "Sn": 45.8}}, "structure": {"cell": {"a": 5.608, "b": 16.81, "c": 3.927}, "sites": [["Sr", "2a", 0, 0, 0], ["Sr", "4i", 0, 0.3317, 0], ["Ag", "4j", 0, 0.167, 0.5], ["Sn", "2c", 0.5, 0, 0.5]], "relaxed_in": "r²SCAN", "starting_structure": "a calculated one from the Alexandria database"}, "ground_state": {"method": "r²SCAN", "program": "our DFT code", "energy_above_hull_meV_per_atom": 98, "magnetic_order": "none"}, "run_times": {"this_property": ["Our DFT code, r²SCAN single point with Bader charges (6 atoms, 486 k-points): 24 s on 4 vCPUs (AMD EPYC)."]}}